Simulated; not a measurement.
{"material": "amorphous SiO₂/largely crystalline HfO₂ with an oxide layer of 75% Al and 25% Eu", "family": "dipole layers between amorphous silica and largely crystalline hafnia", "design": {"dopant": "Eu", "codopant": "Al", "share": 75}, "added_cations_1e14_per_cm2": {"Al": 5.44, "Eu": 1.81}, "method": "Learned potentials made this structure. NEP89 quenched the two films, and PET-MAD relaxed them, and then, with every mass set to 25 u, melted the middle of the stack at 5000 K, held it at 3200 K for 4.5 ps, cooled it to 1400 K in 9 ps and then to 100 K, and relaxed it. r²SCAN in VASP at 420 eV (PAW, Γ point, dipole correction) then relaxed it for up to 12 steps, towards 0.12 eV/Å. Atoms tagged 0 stayed where the potentials put them, and those tagged 2 moved as one body. A threshold shift is the vacuum step of a blank, which is the same stack with a layer of HfO₂, less this stack's. The learned potential is poor for open 4f shells, so it melted Y in place of Eu, and only the DFT relaxation tells the two apart. There Eu is trivalent, with its 4f electrons held in the core, so their levels are left out of the gap. Our DFT code has no PAW file of Eu, Gd or Yb with 4f in the core, so VASP calculated these cells. The undoped ones are our DFT code's.", "check_against_measurements": "This method missed its check: for six elements, differences between mean shifts were 0.32 V off, where 0.25 was allowed and predicting no change gives 0.44. That supports a large change's direction, and not its size. The other quantities are unchecked. Measured with Al alone, in other stacks: +40 mV for each 10¹⁴/cm² (Suarez-Segovia et al., IEEE Electron Device Letters), and +0.12 V for 0.56 nm of its oxide (Zheng et al., IEEE Transactions on Electron Devices, 2022). No measured shift was compared for Eu.", "limits": "There is no silicon channel, gate metal or fixed charge, and the layer was put at the interface by hand. The potentials have no explicit long-range electrostatics. PET-MAD's energies favour large dipoles more than r²SCAN's do, so it probably exaggerates differences between layers. The slab's free faces can set its gap. The melt's height is fixed by an assumed volume for each oxide, which the added thickness mostly repeats.", "note": "This is one small glass. Its step scatters from glass to glass by 0.6 to 1.2 V, depending on the layer, so only the mean of many is a prediction. A state's shares are of its weight inside VASP's PAW spheres, and another division would give other shares.", "zero_of_the_shifts": "The blank only adds HfO₂ to HfO₂, which should shift nothing, yet its vacuum step lies 0.26 ± 0.05 V from that of the stack with no layer, for an unknown cause. So the zero of these shifts is unsure by about that much, and those from the blank were mostly more negative than the measured ones.", "threshold_shift_of_all_cells_V": {"mean": 0.061, "standard_error": 0.088, "cells": 125, "mean_from_the_stack_with_no_layer": 0.329}, "r2SCAN": {"vacuum_step_hafnia_less_silica_eV": -1.524, "slab_gap_eV": 3.997, "highest_filled_state_shares": {"Si": 0.01, "O": 0.97, "Hf": 0.01, "Al": 0.0, "Eu": 0.02}, "lowest_empty_state_shares": {"Si": 0.0, "O": 0.16, "Hf": 0.8, "Al": 0.01, "Eu": 0.03}, "threshold_shift_V": 0.673, "largest_force_left_eV_per_angstrom": 0.076, "dopants": {"Al": {"effective_coordination_number": 4.03, "oxygen_bond_angstrom": 1.785, "share_of_its_oxygens_on_Si": 0.37, "share_of_its_oxygens_on_Hf": 0.53}, "Eu": {"effective_coordination_number": 5.03, "oxygen_bond_angstrom": 2.341, "share_of_its_oxygens_on_Si": 0.27, "share_of_its_oxygens_on_Hf": 0.73}}, "Si_O_Si_bridges": 42, "oxygens_on_one_Si": 12, "O_O_bonds": 0}, "structure_from_the_learned_potentials": {"cell_angstrom": [10.5, 10.5, 29.0], "elements": "Si O Si O O O O O O Si O O O O Si Si O Si O Si O O O O Si O Si Si O O Si O O Si Si Si O O O Si O Si O O O Si Si Si Si O O O O O O O O O O O Si Si O O Si O O Si O O O O O O O Hf Hf O O Hf O O O Hf O O Hf O Hf O O Hf O Hf O O Hf Hf O O Hf O O Hf O O O O Hf Hf Hf O O O O O Hf O Hf O O O O O O O O Hf Hf O O O Hf Hf Hf O O O O O O Hf Hf O O O O O Al O Al O O Al O O Eu O Al Eu O Al Al O", "tags": "00010100001101010001111001111001111101100101001000011001000111011110001111212111112121212121211111221211212122221112212222211211122122121222122211111111111111111111", "positions_angstrom": [[9.522, 5.212, 6.677], [1.116, 10.161, 7.888], [8.882, 2.516, 6.67], [2.121, 9.602, 12.041], [2.77, 6.05, 5.845], [8.014, 3.138, 12.845], [8.828, 3.955, 5.893], [6.67, 3.954, 9.243], [2.35, 8.626, 5.962], [1.227, 9.735, 6.298], [3.107, 3.416, 16.129], [9.216, 5.63, 13.098], [7.623, 1.512, 6.403], [4.539, 8.37, 10.234], [9.323, 7.994, 6.617], [3.292, 4.46, 9.419], [2.025, 3.406, 5.582], [4.542, 7.228, 9.128], [2.175, 1.933, 7.633], [3.048, 0.28, 11.415], [8.468, 1.222, 10.843], [0.652, 1.914, 9.679], [2.706, 1.726, 12.079], [5.944, 7.46, 8.309], [6.15, 8.318, 6.929], [4.61, 10.477, 11.633], [9.374, 7.124, 12.461], [10.104, 7.992, 9.757], [2.766, 0.379, 9.815], [8.635, 5.38, 8.045], [1.447, 2.0, 6.176], [6.907, 9.586, 10.589], [6.161, 2.248, 11.214], [7.937, 7.012, 16.551], [2.019, 2.977, 12.816], [0.439, 3.404, 10.332], [1.71, 0.561, 5.455], [4.212, 3.166, 9.769], [5.699, 8.22, 12.534], [3.375, 7.465, 6.413], [9.518, 6.581, 5.834], [7.508, 1.807, 12.056], [7.717, 8.217, 6.509], [8.277, 8.123, 13.182], [3.365, 7.484, 8.038], [2.111, 4.739, 6.558], [1.668, 8.034, 11.826], [8.258, 4.146, 9.02], [6.875, 0.624, 7.569], [3.033, 4.495, 7.854], [9.944, 7.774, 8.123], [7.319, 0.585, 13.091], [0.576, 3.377, 12.0], [5.924, 9.937, 7.021], [8.842, 2.826, 8.268], [9.61, 9.486, 10.177], [4.935, 7.755, 5.958], [0.576, 4.932, 7.057], [10.242, 9.147, 5.928], [1.152, 7.848, 10.261], [8.242, 10.322, 10.035], [5.748, 2.669, 9.71], [5.98, 1.523, 8.562], [9.228, 7.048, 10.804], [5.493, 9.156, 11.288], [9.467, 4.118, 10.183], [7.248, 6.426, 15.185], [1.67, 0.915, 8.785], [10.326, 1.927, 6.298], [8.086, 10.448, 8.414], [1.789, 4.304, 10.045], [0.333, 7.792, 12.758], [9.063, 8.056, 16.161], [10.404, 8.077, 18.696], [1.345, 4.483, 23.541], [8.708, 1.543, 16.455], [8.35, 5.928, 22.01], [1.169, 2.46, 14.115], [6.751, 7.383, 17.644], [10.158, 6.178, 18.965], [0.471, 4.855, 15.178], [1.207, 0.485, 19.671], [6.593, 2.093, 21.535], [0.692, 2.546, 18.635], [1.338, 2.04, 23.478], [6.115, 4.164, 16.735], [3.093, 3.336, 23.117], [1.438, 6.102, 19.945], [6.595, 3.343, 23.121], [8.625, 3.226, 15.311], [4.848, 9.734, 23.537], [4.326, 3.349, 17.727], [10.092, 7.335, 21.52], [3.148, 6.821, 19.19], [6.591, 9.067, 14.877], [4.115, 8.752, 19.117], [9.593, 9.711, 19.431], [3.292, 0.327, 19.118], [6.598, 10.062, 21.724], [8.35, 9.74, 23.535], [7.571, 4.312, 18.24], [3.098, 4.807, 21.725], [9.546, 10.424, 17.587], [6.147, 7.966, 19.447], [10.094, 10.062, 21.714], [8.867, 2.853, 18.165], [3.092, 2.086, 21.529], [4.227, 0.946, 14.651], [4.848, 0.677, 22.015], [10.098, 8.589, 23.103], [1.345, 0.674, 22.002], [10.086, 2.089, 21.523], [3.921, 0.809, 17.325], [0.666, 4.52, 18.075], [5.017, 6.314, 19.858], [8.346, 2.047, 23.487], [4.848, 5.925, 22.014], [6.846, 1.03, 16.606], [3.099, 8.588, 23.107], [6.608, 7.341, 21.529], [3.101, 7.334, 21.525], [3.1, 10.058, 21.717], [4.842, 4.486, 23.545], [2.112, 7.05, 17.41], [5.076, 0.739, 19.887], [1.347, 7.292, 23.473], [0.575, 1.87, 16.884], [9.893, 3.897, 13.852], [5.274, 10.365, 15.804], [8.357, 7.297, 23.486], [6.597, 4.813, 21.732], [7.932, 8.736, 19.684], [8.346, 0.681, 22.009], [1.347, 5.92, 22.007], [1.964, 5.101, 16.399], [4.84, 2.043, 23.491], [8.189, 0.827, 19.9], [4.853, 7.293, 23.484], [8.347, 4.491, 23.542], [10.096, 4.807, 21.721], [6.084, 3.101, 19.014], [6.603, 8.59, 23.113], [10.093, 3.337, 23.113], [1.348, 9.734, 23.528], [5.253, 5.923, 13.775], [8.392, 5.516, 19.773], [4.188, 5.774, 9.796], [2.713, 2.449, 18.8], [2.555, 8.048, 15.971], [2.952, 4.249, 13.079], [6.624, 1.638, 19.8], [8.75, 5.761, 17.275], [3.539, 5.073, 18.112], [10.099, 9.42, 16.182], [4.071, 8.84, 16.048], [2.806, 7.018, 12.271], [6.642, 4.365, 14.602], [1.331, 9.379, 15.859], [7.979, 9.737, 13.97], [2.302, 1.202, 15.538], [2.751, 6.479, 15.035], [3.475, 5.93, 13.446], [6.336, 7.479, 13.952], [9.22, 0.019, 15.033]]}, "structure_after_r2SCAN": {"cell_angstrom": [10.5, 10.5, 29.0], "elements": "Si O Si O O O O O O Si O O O O Si Si O Si O Si O O O O Si O Si Si O O Si O O Si Si Si O O O Si O Si O O O Si Si Si Si O O O O O O O O O O O Si Si O O Si O O Si O O O O O O O Hf Hf O O Hf O O O Hf O O Hf O Hf O O Hf O Hf O O Hf Hf O O Hf O O Hf O O O O Hf Hf Hf O O O O O Hf O Hf O O O O O O O O Hf Hf O O O Hf Hf Hf O O O O O O Hf Hf O O O O O Al O Al O O Al O O Eu O Al Eu O Al Al O", "tags": "00010100001101010001111001111001111101100101001000011001000111011110001111212111112121212121211111221211212122221112212222211211122122121222122211111111111111111111", "positions_angstrom": [[9.522, 5.212, 6.677], [1.116, 10.161, 7.888], [8.882, 2.516, 6.67], [2.138, 9.503, 12.061], [2.77, 6.05, 5.845], [7.982, 3.017, 12.83], [8.828, 3.955, 5.893], [6.67, 3.954, 9.243], [2.35, 8.626, 5.962], [1.227, 9.735, 6.298], [3.058, 3.156, 16.008], [9.277, 5.472, 13.026], [7.623, 1.512, 6.403], [4.501, 8.378, 10.216], [9.323, 7.994, 6.617], [3.292, 4.456, 9.418], [2.025, 3.406, 5.582], [4.542, 7.228, 9.128], [2.175, 1.933, 7.633], [3.044, 0.193, 11.412], [8.468, 1.167, 10.823], [0.648, 1.904, 9.665], [2.671, 1.6, 12.126], [5.944, 7.46, 8.309], [6.15, 8.318, 6.929], [4.61, 10.433, 11.64], [9.38, 6.966, 12.41], [10.098, 7.936, 9.749], [2.744, 0.345, 9.824], [8.635, 5.38, 8.045], [1.447, 2.0, 6.176], [6.889, 9.55, 10.553], [6.149, 2.193, 11.2], [7.879, 6.702, 16.43], [1.966, 2.869, 12.801], [0.435, 3.393, 10.319], [1.71, 0.561, 5.455], [4.209, 3.161, 9.775], [5.7, 8.136, 12.476], [3.375, 7.465, 6.413], [9.518, 6.581, 5.834], [7.486, 1.696, 12.029], [7.717, 8.217, 6.509], [8.226, 7.914, 13.113], [3.365, 7.484, 8.038], [2.111, 4.739, 6.558], [1.648, 7.95, 11.807], [8.258, 4.146, 9.02], [6.875, 0.624, 7.569], [3.033, 4.495, 7.854], [9.944, 7.774, 8.123], [7.311, 0.448, 13.042], [0.556, 3.299, 11.977], [5.924, 9.937, 7.021], [8.842, 2.826, 8.268], [9.585, 9.413, 10.204], [4.935, 7.755, 5.958], [0.576, 4.932, 7.057], [10.242, 9.147, 5.928], [1.149, 7.809, 10.24], [8.24, 10.27, 10.02], [5.744, 2.665, 9.705], [5.98, 1.523, 8.562], [9.238, 6.94, 10.752], [5.489, 9.116, 11.27], [9.466, 4.105, 10.177], [7.198, 6.143, 15.049], [1.67, 0.915, 8.785], [10.326, 1.927, 6.298], [8.086, 10.448, 8.414], [1.789, 4.292, 10.049], [0.304, 7.71, 12.723], [9.007, 7.745, 16.044], [10.324, 7.714, 18.542], [1.271, 4.076, 23.372], [8.729, 1.265, 16.346], [8.276, 5.521, 21.841], [1.085, 2.328, 14.072], [6.673, 7.099, 17.488], [10.078, 5.831, 18.854], [0.416, 4.69, 15.169], [1.149, 0.114, 19.541], [6.519, 1.685, 21.366], [0.599, 2.248, 18.489], [1.264, 1.633, 23.309], [6.013, 3.87, 16.638], [3.02, 2.928, 22.948], [1.359, 5.761, 19.8], [6.521, 2.935, 22.952], [8.592, 2.98, 15.277], [4.774, 9.327, 23.368], [4.252, 3.007, 17.593], [10.018, 6.928, 21.35], [3.095, 6.481, 19.086], [6.571, 8.855, 14.815], [4.085, 8.403, 18.985], [9.528, 9.348, 19.285], [3.216, 0.06, 18.981], [6.524, 9.655, 21.555], [8.277, 9.333, 23.366], [7.509, 3.953, 18.106], [3.024, 4.399, 21.556], [9.499, 10.106, 17.472], [6.085, 7.609, 19.31], [10.021, 9.654, 21.544], [8.854, 2.521, 18.083], [3.019, 1.678, 21.36], [4.353, 0.853, 14.593], [4.774, 0.27, 21.846], [10.024, 8.182, 22.934], [1.272, 0.267, 21.833], [10.013, 1.682, 21.354], [3.938, 0.621, 17.232], [0.608, 4.199, 17.946], [4.963, 5.958, 19.713], [8.272, 1.64, 23.318], [4.774, 5.518, 21.845], [6.869, 0.749, 16.578], [3.025, 8.18, 22.938], [6.534, 6.933, 21.359], [3.028, 6.927, 21.356], [3.026, 9.651, 21.548], [4.768, 4.079, 23.376], [2.115, 6.784, 17.318], [5.006, 0.382, 19.744], [1.274, 6.885, 23.304], [0.518, 1.553, 16.744], [9.858, 3.739, 13.855], [5.286, 10.172, 15.737], [8.284, 6.889, 23.316], [6.523, 4.406, 21.562], [7.883, 8.355, 19.555], [8.272, 0.274, 21.84], [1.273, 5.513, 21.837], [1.964, 4.851, 16.323], [4.767, 1.636, 23.322], [8.115, 0.439, 19.75], [4.779, 6.886, 23.314], [8.273, 4.084, 23.373], [10.023, 4.4, 21.552], [6.032, 2.742, 18.866], [6.529, 8.183, 22.944], [10.019, 2.929, 22.944], [1.275, 9.327, 23.359], [5.209, 5.798, 13.627], [8.309, 5.131, 19.641], [4.197, 5.769, 9.79], [2.616, 2.116, 18.677], [2.506, 7.801, 15.886], [2.93, 4.114, 13.052], [6.56, 1.263, 19.627], [8.652, 5.438, 17.176], [3.444, 4.724, 18.029], [10.028, 9.11, 16.07], [3.926, 8.764, 15.875], [2.762, 6.898, 12.222], [6.464, 4.077, 14.462], [1.251, 9.076, 15.752], [7.928, 9.543, 13.876], [2.276, 0.849, 15.347], [2.742, 6.251, 14.965], [3.44, 5.794, 13.365], [6.351, 7.284, 13.833], [9.202, -0.249, 14.925]]}, "run_times": ["melt and quench of 2 cells with the learned potential PET-MAD, 64 runs (164 atoms): 3,118 to 6,490 s each on 4 vCPUs (AMD EPYC).", "r²SCAN relaxation in VASP, 128 runs (164 atoms): 824 to 10,440 s each on 16 vCPUs (AMD EPYC, Intel Xeon).", "HSE06 single point in VASP, 4 runs (164 atoms): 1,146 to 2,116 s each on 16 vCPUs (AMD EPYC)."]}